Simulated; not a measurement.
{"formula": "C16H13NO2", "space_group": "P-1", "property": "spin–orbit splittings at the band edges", "method": {"name": "r²SCAN with spin–orbit coupling", "program": "dft", "known_error": "In our tests on 11 semiconductors with no atom heavier than tellurium, r²SCAN's split-off energies were typically 5% under the measured ones (in Carrier and Wei, arXiv:cond-mat/0403409), while its gaps are usually too narrow, and its spin splittings have had only one test against measurement (Sakano et al., arXiv:1205.3005)."}, "notes": ["The bands, and so the gap, were made self-consistent with spin–orbit coupling, with no atom moved.", "The crystal has an inversion, which with time reversal keeps every level twofold, so no band's spins are split.", "Coordinates of k are in the reciprocal axes of the conventional cell.", "The remaining notes are on the crystal's structure and ground state.", "In a crystal of molecules, the gap in r²SCAN+rVV10 was typically 35 to 45% narrower than by G₀W₀ in our tests."], "values": {"r²SCAN_gap_without_the_coupling_eV": 3.64, "r²SCAN_gap_with_the_coupling_eV": 3.64, "valence_top_at": "zone-boundary point k = (0, 0, 0.5)", "conduction_bottom_at": "near k = (−0.46, 0.08, 0.29)", "valence_spin_splitting_meV": 0, "valence_spin_splitting_coefficient_α_eV_Å": 0, "conduction_spin_splitting_meV": 0, "conduction_spin_splitting_coefficient_α_eV_Å": 0}, "structure": {"cell": {"a": 7.781, "b": 7.749, "c": 10.257, "alpha": 74.54, "beta": 88.53, "gamma": 77.63}, "sites": [["C", "2i", 0.0127, 0.2194, 0.3872], ["C", "2i", 0.0336, 0.2771, 0.5025], ["C", "2i", 0.0442, 0.0744, 0.8461], ["C", "2i", 0.1363, 0.8149, 0.1634], ["C", "2i", 0.1497, 0.1089, 0.1877], ["C", "2i", 0.1636, 0.1617, 0.3188], ["C", "2i", 0.17, 0.7774, 0.6604], ["C", "2i", 0.1756, 0.7698, 0.8103], ["C", "2i", 0.1986, 0.2807, 0.5486], ["C", "2i", 0.1935, 0.6393, 0.1488], ["C", "2i", 0.2525, 0.9203, 0.183], ["C", "2i", 0.3291, 0.1646, 0.3662], ["C", "2i", 0.3475, 0.2238, 0.4802], ["C", "2i", 0.3743, 0.5711, 0.1507], ["C", "2i", 0.4322, 0.8542, 0.1825], ["C", "2i", 0.4913, 0.6781, 0.1662], ["H", "2i", 0.0826, 0.6766, 0.4449], ["H", "2i", 0.1017, 0.5588, 0.1331], ["H", "2i", 0.16, 0.6361, 0.8734], ["H", "2i", 0.2107, 0.3268, 0.6381], ["H", "2i", 0.1973, 0.2112, -0.0007], ["H", "2i", 0.2119, 0.9012, 0.6019], ["H", "2i", 0.263, 0.6601, 0.6408], ["H", "2i", 0.2974, 0.7969, 0.8425], ["H", "2i", 0.3682, 0.3741, 0.8365], ["H", "2i", 0.4224, 0.4355, 0.1368], ["H", "2i", 0.4449, 0.1218, 0.3121], ["H", "2i", 0.477, 0.2256, 0.5157], ["H", "2i", 0.4726, 0.0653, 0.8103], ["O", "2i", 0.1833, 0.1187, 0.8646], ["O", "2i", 0.1963, 0.2497, 0.0835], ["N", "2i", 0.0313, 0.908, 0.8339]], "relaxed_in": "r²SCAN+rVV10", "starting_structure": "a measured one from the Crystallography Open Database"}, "ground_state": {"method": "r²SCAN+rVV10", "program": "dft", "energy_above_hull_meV_per_atom": 169, "magnetic_order": "none"}, "notes_on_the_results": {"notes": ["Without the coupling, neither edge is a threefold level that lies clear of the other bands, so no split-off energy is given.", "The remaining notes are on the crystal's structure and ground state.", "Its volume ends 7% smaller than in the measured structure from which it began. The calculation leaves out thermal and zero-point expansion."]}, "run_times": {"this_property": ["r²SCAN single point, 2 runs (64 atoms): 9 s (18 k-points) and 33 s (75 k-points) on 16 vCPUs (Intel Xeon).", "r²SCAN single point with band energies, 2 runs (64 atoms, 18 k-points): 18 s (bands at 24 k-points) and 26 s (bands at 54 k-points) on 16 vCPUs (Intel Xeon).", "r²SCAN+SOC single point with band energies (64 atoms, 18 k-points, with a search for the band edges over many further k-points): 32 s on 16 vCPUs (Intel Xeon).", "Together these used 31 vCPU-minutes."]}}